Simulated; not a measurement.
{"formula": "Pd3Cu2Au7", "space_group": "Fmmm", "property": "plasma frequency and Fermi velocity", "method": {"name": "r²SCAN", "program": "The DFT code and BoltzTraP2 26.3.1", "known_error": "In our tests on 28 metals, its plasma frequencies missed the measured ones by 13% in the median and were mostly too high, most of all in the magnets Fe and FeSn, at 1.7 and 2.6 times the measured."}, "notes": ["BoltzTraP2 interpolated the bands from 6354 irreducible k-points. The sums over the Fermi surface are at 300 K, without spin–orbit coupling. The plasma frequency is Drude's, unscreened. All electrons are taken to have one mean free path λ, which isn't calculated. Correlations that make electrons heavier are left out."], "values": {"plasma_frequency_eV": 6.8, "rms_fermi_velocity_1e5_m_per_s": 9.69, "resistivity_times_mean_free_path_1e-16_ohm_m2": 10.7, "lowest_plasma_frequency_eV": 6.61, "highest_plasma_frequency_eV": 6.98, "resistivity_times_mean_free_path_along_best_axis_1e-16_ohm_m2": 10.1, "resistivity_times_mean_free_path_along_worst_axis_1e-16_ohm_m2": 11.3}, "structure": {"cell": {"a": 5.716, "b": 7.701, "c": 17.366}, "sites": [["Pd", "4a", 0, 0, 0], ["Pd", "8i", 0, 0, 0.3303], ["Cu", "8i", 0, 0, 0.1679], ["Au", "4b", 0, 0, 0.5], ["Au", "8f", 0.25, 0.25, 0.25], ["Au", "16j", 0.25, 0.25, 0.0871]], "relaxed_in": "r²SCAN", "starting_structure": "a calculated one from the Alexandria database"}, "ground_state": {"method": "r²SCAN", "program": "dft", "energy_above_hull_meV_per_atom": 19, "magnetic_order": "none"}, "notes_on_the_results": {"notes": ["The plasma frequency is 6.98 eV along a, 6.81 along c and 6.61 along b, with a root mean square of 6.80. On their own k-mesh, these sums have 0.30 states per eV and atom at the Fermi level.", "The resistivity times λ is 10.1 × 10⁻¹⁶ Ω m² along a, 10.7 along c and 11.3 along b, with a harmonic mean of 10.7.", "The remaining notes are on the crystal's structure and ground state.", "The crystal's relaxation began in space group C2/m with 12 atoms in the primitive cell, and ended within 0.03 Å of the higher symmetry of space group Fmmm."]}, "run_times": {"this_property": ["r²SCAN single point with band energies, 19 runs (12 atoms, 294 k-points): from 18 s (bands at 113 k-points) to 2.0 min (bands at 773 k-points) on 16 vCPUs, summing to 12 min.", "BoltzTraP2, band interpolation and Boltzmann transport, 4 runs (12 atoms, 7 bands): from 11 s (113 irreducible k-points) to 40 s (2,318 irreducible k-points) on 4 vCPUs (Intel Xeon), summing to 80 s.", "BoltzTraP2, band interpolation and Boltzmann transport (12 atoms, 7 bands, 6,354 irreducible k-points): 1.9 min on 32 vCPUs (Intel Xeon).", "Together these used 4.3 vCPU-hours."]}}